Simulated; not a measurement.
{"formula": "YAu2", "space_group": "Cmcm", "property": "relaxed structure and formation energy", "method": {"name": "r²SCAN", "program": "our DFT code", "known_error": "On alloys and other crystals with few anions or none in our tests, it missed measured formation enthalpies by 0.05 eV per atom and volumes by 1.5% on average. Its competing phases and elements may have used any of our builds. Put on one zero, their energies agreed within 0.13 meV per atom in nine of ten, but about one magnetic run in fifty ended in another state."}, "notes": ["A learned potential took the relaxation's first steps, and DFT finished it. No distortion of lower symmetry was looked for, except any that an order of spins or orbitals brings, so the crystal may be unstable against one.", "The values with spin–orbit coupling rest on a further run, with no atom moved. All the others leave it out. In our tests on six compounds, our DFT code and VASP differed by 0.01 eV per atom on average in the coupling's effect on the formation energy.", "The hull is built from a list of measured and predicted phases of these elements, in the same method. Most of those were relaxed by a learned potential and then loosely by DFT, which in a few left the potential's cell as it was.", "In our tests the cohesive energies of 22 transition metals missed by 0.4 eV per atom on average, and a compound carries its elements' errors in proportion.", "The states at the Fermi level are averaged over about 0.1 eV.", "A label such as Au1 counts that element's sites, in the structure's order.", "The formation energy is relative to hcp Y (ferromagnetic in r²SCAN, unlike the real metal; the moments lower that metal by about 40 meV per Y atom) and fcc Au."], "values": {"formation_energy_eV_per_atom": -0.842, "energy_above_hull_meV_per_atom": 77, "cohesive_energy_eV_per_atom": 4.5, "band_gap_eV": 0.0, "states_at_fermi_level_per_eV_per_atom": 0.51, "unenhanced_sommerfeld_coefficient_mJ_per_K2_per_mol_of_atoms": 1.21, "density_g_per_cm3": 12.57, "volume_Å3_per_atom": 21.26, "magnetic_order": "none", "formation_energy_with_spin_orbit_eV_per_atom": -0.862, "band_gap_with_spin_orbit_eV": 0.0, "states_at_fermi_level_with_spin_orbit_per_eV_per_atom": 0.52, "dimensions_of_bonding": 3, "is_polar": false, "nearest_neighbours_Å": {"Y–Au": 2.9, "Au–Au": 2.94}, "neighbours": {"Y": "11 Au at 2.90 to 3.29 Å", "Au1": "6 Au at 2.94 Å and 6 Y (4 at 3.26 and 2 at 3.29 Å)", "Au2": "5 Y (2 at 2.90, 1 at 2.97 and 2 at 3.01 Å) and 4 Au at 2.94 Å"}, "shortest_distances_of_other_pairs_Å": {"Y–Y": 3.88}, "lowest_mixture_of_other_formulas": [{"formula": "Y7Au10", "space_group": "Cmce", "share_of_atoms": 0.515, "formation_energy_eV_per_atom": -0.939, "structure_is_by_analogy": true}, {"formula": "YAu3", "space_group": "Pmmn", "share_of_atoms": 0.485, "formation_energy_eV_per_atom": -0.759, "structure_is_from": "the Materials Project"}], "energy_above_that_mixture_meV_per_atom": 9}, "measured": ["Measured on YAu2 (I4/mmm): formation enthalpy -253.8 kJ/mol, or -0.8768 eV/atom (high-temperature direct synthesis calorimetry).", "Measured on YAu2 (I4/mmm): formation enthalpy -253.8 kJ/mol (high-temperature direct synthesis calorimetry)."], "structure": {"cell": {"a": 4.557, "b": 9.529, "c": 5.874}, "sites": [["Y", "4c", 0, 0.3091, 0.25], ["Au", "4a", 0, 0, 0], ["Au", "4c", 0, 0.6206, 0.25]], "relaxed_in": "r²SCAN", "before_relaxation": {"source": "a calculated one from the Alexandria database", "space_group": "Cmcm", "cell": {"a": 4.647, "b": 9.422, "c": 5.964}, "sites": [["Y", "4c", 0, 0.3125, 0.25], ["Au", "4a", 0, 0, 0], ["Au", "4c", 0, 0.6262, 0.25]]}}, "notes_on_the_results": {"notes": ["The crystal lies 77 meV per atom above another structure of this formula, one from the Materials Project in space group I4/mmm. That structure has a formation energy of −0.919 eV per atom and 20.9 Å³ per atom, and is listed with 3 atoms in its primitive cell. On its own mesh of k-points, that structure's gap is zero in r²SCAN. The Materials Project or the COD lists a sample in that space group.", "No lower state came from starting with parallel or opposed spins."]}, "run_times": {"relaxation_and_ground_state": ["The learned potential PET-MAD, first guess at the structure, which DFT may not use (6 atoms): 18 s on 4 vCPUs (AMD EPYC).", "Our DFT code, r²SCAN single point, 11 runs: from 9 s (6 atoms, 320 k-points, light settings) to 33 s (12 atoms, 120 k-points, spin-polarised, light settings) on 4 vCPUs (Intel Xeon), summing to 3.7 min.", "Our DFT code, r²SCAN single point, 2 runs (12 atoms, spin-polarised, light settings): 24 s (150 k-points) and 25 s (160 k-points) on 16 vCPUs (Intel Xeon).", "Our DFT code, r²SCAN relaxation (6 atoms, 300 k-points, 5 steps): 17 s on 4 vCPUs (Intel Xeon).", "Our DFT code, r²SCAN relaxation (6 atoms, 756 k-points, 5 steps): 15 s on 16 vCPUs (Intel Xeon).", "Our DFT code, r²SCAN single point with band energies (6 atoms, 384 k-points, bands at 302 k-points): 12 s on 16 vCPUs (Intel Xeon).", "Our DFT code, r²SCAN single point with density of states (6 atoms, 162 k-points, 1,296-point k-mesh for the density of states): 17 s on 4 vCPUs (Intel Xeon).", "Our DFT code, r²SCAN+SOC single point with density of states (6 atoms, 162 k-points, 1,296-point k-mesh for the density of states): 25 s on 16 vCPUs (Intel Xeon).", "Together these used 45 vCPU-minutes."]}}